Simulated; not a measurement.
{"formula": "Zr3CSb", "space_group": "Cmcm", "property": "orbital make-up of the electronic states", "method": {"name": "r²SCAN, with Löwdin's projections of the states", "program": "our DFT code", "known_error": "In our tests on 61 crystals, our DFT code and VASP agreed within 0.05 eV on a centre and 1 point on a share nine times in ten, but another choice of orbitals often changes a share by 10 to 60% of itself, and typically moves a centre by 0.1 eV, or by 0.3 for an early metal's d and 0.7 for a metal's p."}, "notes": ["Our DFT code projects the states on free atoms' orbitals, made orthogonal by Löwdin's method, and our own script averages over energy, so counts and shares are approximate.", "A shell's centre is the mean energy of the middle 80% of its filled states, over all its element's atoms, and its marks are the means around their 10% and 90% points. Its count includes its share of the bonds, so a formally empty shell has one too.", "Energies are from the Fermi level, and states are counted down to −17 eV. A shell may have gaps between its marks, so its centre is a mean and needn't be a level. Weight in a distant band can pull a mark far out, and the centre too.", "Densities of states are of both spins, and are converged to about 5%, except beside narrow peaks and in dips. Those at the Fermi level are averaged over about 0.1 eV, so beside a steep edge they take in its tail.", "The rest of the states lies in shells that aren't named, such as most elements' outer s, or in no orbital, as between the atoms. Most metals' empty p shells aren't projected on, so their neighbours' counts and shares take in part of that weight.", "These states are calculated without spin–orbit coupling, which would split Sb 5p."], "structure": {"cell": {"a": 3.588, "b": 11.62, "c": 9.018}, "sites": [["Zr", "4c", 0, 0.0484, 0.25], ["Zr", "8f", 0, 0.3752, 0.0477], ["C", "4a", 0, 0, 0], ["Sb", "4c", 0, 0.7477, 0.25]], "relaxed_in": "r²SCAN", "starting_structure": "a calculated one, made by putting other elements into a structure from the Materials Project or the Crystallography Open Database and relaxing it with the learned potential PET-OMat"}, "values": {"filled_shells": {"Zr 4d": {"electrons_per_atom": 3.1, "centre_eV": -2.25, "lower_mark_eV": null, "upper_mark_eV": -0.4}, "C 2p": {"electrons_per_atom": 3.3, "centre_eV": -3.13, "lower_mark_eV": -4.5, "upper_mark_eV": -2.1}, "Sb 5s": {"electrons_per_atom": 1.5, "centre_eV": -10.26, "lower_mark_eV": -11.1, "upper_mark_eV": -8.1}, "Sb 5p": {"electrons_per_atom": 3.6, "centre_eV": -3.64, "lower_mark_eV": -5.1, "upper_mark_eV": -1.8}}, "states_at_the_fermi_level_per_eV_per_atom": 0.45, "mean_states_per_eV_per_atom_in_ranges_from_the_fermi_level": {"−1.5 to 0 eV": 0.66, "−0.3 to 0 eV": 0.5, "0 to 0.3 eV": 0.36, "0 to 1.5 eV": 0.48}, "shares_at_the_fermi_level_percent": {"Zr 4d": 86, "Sb 5p": 4, "C 2p": 3, "the rest": 6}, "states_at_the_fermi_level_per_eV_per_atom_of_its_element": {"Zr 4d": 0.64, "C 2p": 0.079, "Sb 5s": 0.009, "Sb 5p": 0.093}}, "ground_state": {"method": "r²SCAN", "program": "our DFT code", "energy_above_hull_meV_per_atom": 0, "magnetic_order": "none"}, "notes_on_the_results": {"notes": ["Part of Zr 4d lies far down, among the s bands, which pull its lower mark down to −6.6 eV, so that isn't given as a value.", "Within 1.5 eV of the Fermi level the density of states, per eV and atom and averaged over about 0.1 eV, is highest (0.97) at −1.00 eV. It stays above half of that from −1.48 to −0.58 eV. Within 1.5 eV of the Fermi level it is lowest (0.33) at +0.25 eV."]}, "run_times": {"this_property": ["Our DFT code, r²SCAN single point with density of states (10 atoms, 400 k-points, 2,888-point k-mesh for the density of states): 39 s on 16 vCPUs (AMD EPYC)."]}}